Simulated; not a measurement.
{"formula": "LiMn(CO3)(SO4)", "space_group": "P2_1", "property": "magnetic ground state among collinear orders", "method": {"name": "r²SCAN+U (U = 1.7 eV on Mn)", "program": "dft", "known_error": "On oxides and halides with a U in our tests, it told rightly whether a magnet has a net moment or is an antiferromagnet in 158 of 184, missed measured ordered moments by 0.3 μB on average, and gave an order to 10 of 11 that really have none. Its competing phases and elements may have used any of our builds. Put on one zero, their energies agreed within 0.13 meV per atom in nine of ten, but about one magnetic run in fifty ended in another state."}, "notes": ["The moments are spins alone, and a site's is that within a sphere whose radius is about 0.4 of its atom's shortest bond.", "A label such as O1 counts that element's sites, in the structure's order.", "In our tests on oxides, the gap in r²SCAN with a U missed measured ones by 0.5 eV on average, and was about as often too wide as too narrow."], "caution": "Some of these results are doubtful; see the notes after them.", "values": {"magnetic_order": "antiferromagnetic", "kind_of_order_is_decided_in_this_method": true, "net_moment_μB_per_formula_unit": 0.0, "site_moments_μB": {"Mn": [3.5, -3.5], "O1": [0.07, -0.07], "O7": [0.05, -0.05]}, "list_of_orders": [{"order": "the ground state's order (spins opposed in half of the Mn–Mn pairs at 4.96 Å, none at 4.99 Å and half at 6.99 Å)", "energy_meV_per_magnetic_atom": -5.0}, {"order": "spins opposed in half of the Mn–Mn pairs at 4.96 Å, all at 4.99 Å and half at 6.99 Å", "energy_meV_per_magnetic_atom": -4.3}, {"order": "spins opposed in all of the Mn–Mn pairs at 4.96 Å, none at 4.99 Å and none at 6.99 Å", "energy_meV_per_magnetic_atom": -0.4}, {"order": "spins opposed in all of the Mn–Mn pairs at 4.96 Å, none at 4.99 Å and all at 6.99 Å", "energy_meV_per_magnetic_atom": -0.3}, {"order": "parallel spins", "energy_meV_per_magnetic_atom": 0}]}, "structure": {"cell": {"a": 4.99, "b": 6.721, "c": 8.513, "beta": 94.2}, "sites": [["Li", "2a", 0.2038, 0, 0.3166], ["Mn", "2a", 0.2306, 0.2737, 0.8436], ["C", "2a", 0.295, 0.2675, 0.5715], ["S", "2a", 0.2531, 0.777, 0.9145], ["O", "2a", 0.0592, 0.2802, 0.6317], ["O", "2a", 0.1243, 0.7878, 0.0667], ["O", "2a", 0.1586, 0.6014, 0.8247], ["O", "2a", 0.2022, 0.9559, 0.8216], ["O", "2a", 0.3295, 0.2253, 0.4352], ["O", "2a", 0.4507, 0.2551, 0.0428], ["O", "2a", 0.488, 0.2965, 0.6838]], "relaxed_in": "r²SCAN+U (U = 1.7 eV on Mn)", "starting_structure": "a calculated one from the Materials Project"}, "ground_state": {"method": "r²SCAN+U", "program": "dft", "energy_above_hull_meV_per_atom": 63}, "notes_on_the_results": {"notes": ["By their coarse meshes of k-points, the list's energies can be several meV off.", "Spins are opposed in half of the Mn–Mn pairs at 4.96 Å and in none at 4.99 Å. The spins form (011) layers 1.0 to 4.3 Å apart, two up and two down.", "This is the lowest state found from ten collinear starts. The list's distances and energies, per Mn, are from rougher runs with fewer k-points, on the structure relaxed from parallel spins. With the full k-points, and relaxed only where that promised a gain, this state lies 5.0 meV per Mn below parallel spins. Relaxing this order promised next to no gain, so its structure is the one to which the parallel start relaxed. The list leaves out further states, from 0.0 up.", "The electrons with a U may settle in several states, and this is the lowest that a search found in this cell."]}}